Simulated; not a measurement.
{"formula": "BaSr4S5", "space_group": "Immm", "property": "Bader charges", "method": {"name": "r²SCAN+rVV10, with Bader's analysis of the density", "program": "our DFT code", "known_error": "In our tests on over 100 crystals, our DFT code's and VASP's mean charges of an element differed by 0.01 e in the median, and by about 0.3 e at most, in perchlorates, where our DFT code's match a calculation with all the electrons."}, "notes": ["A Bader charge is not an oxidation state: in a salt it's usually smaller, and in an alloy it also counts how the atoms share the space.", "Our own script averages the atoms' charges, and gives any maximum of the density on a bond between two like atoms of a non-metal or metalloid to those atoms.", "The remaining notes are on the crystal's structure and ground state.", "The gap in r²SCAN+rVV10 is typically 20 to 30% too narrow, by our tests."], "structure": {"cell": {"a": 4.301, "b": 6.108, "c": 21.57}, "sites": [["Ba", "2a", 0, 0, 0], ["Sr", "4i", 0, 0, 0.2023], ["Sr", "4i", 0, 0, 0.3983], ["S", "2d", 0.5, 0, 0.5], ["S", "4j", 0.5, 0, 0.106], ["S", "4j", 0.5, 0, 0.3007]], "relaxed_in": "r²SCAN+rVV10", "starting_structure": "a calculated one from the Alexandria database"}, "values": {"mean_charges_e": {"Ba": 1.44, "Sr": 1.53, "S": -1.51}, "mean_basin_volumes_Å3": {"Ba": 26.1, "Sr": 19.2, "S": 36.1}}, "ground_state": {"method": "r²SCAN+rVV10", "program": "our DFT code", "energy_above_hull_meV_per_atom": 14, "magnetic_order": "none"}, "run_times": {"this_property": ["Our DFT code, r²SCAN+rVV10 single point with Bader charges (10 atoms, 200 k-points): 21 s on 4 vCPUs (AMD EPYC)."]}}